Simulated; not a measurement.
{"series": "A molecule parts over two of the surface's atoms (the proton's relay: none; the surface: hydroxylated monoclinic HfO₂(-111), with 2.3 terminal OH and 2.3 bridging OH per nm²; the atoms to which its halves are drawn: Hf and O)", "what_changes": "the etchant", "about": "These values are gathered from the members' own records, and the series may have further members that aren't given here. A pair of members is compared in the methods that have both. The methods disagree on it if two put it in opposite orders, each by more than any stated margin, and it's otherwise too close to tell if one is within that margin. Signs are counted likewise. A percentage is null where the mean size is within the margin. Agreement between methods doesn't show that they're right.", "quantities": [{"quantity": "the adsorption energy, in eV", "methods_and_checks": ["Plane-wave PAW DFT on slabs in the DFT code, with no zero-point terms. A learned potential proposed the structures, r²SCAN+rVV10 converged them, and any other method is a single point on those. This sort of step hasn't been checked against measurements. Where 17 saddles from the same search were set against experiments, mostly for small molecules on silicon and metals, r²SCAN+rVV10's energy from the gas was off by 0.38 eV on average (70% of their mean size), and too low in 16. RPBE has no dispersion term, so can put a state that dispersion binds, as it does a large adsorbed molecule, far too high. The methods' agreement is therefore also counted without it."], "members": [{"member": "HBr", "note": "Its own record lists a doubt.", "r²SCAN+rVV10": -0.62, "HSE06-D3(BJ)": -0.65, "rev-vdW-DF2": -0.52, "RPBE": 0.04, "ωB97M-V": -0.55}, {"member": "HCl", "note": "Its own record lists a doubt.", "r²SCAN+rVV10": -0.61, "HSE06-D3(BJ)": -0.6, "rev-vdW-DF2": -0.51, "RPBE": 0.01, "ωB97M-V": -0.59}], "agreement": {"margin": 0.03, "all methods but RPBE": {"on_each_member's_sign": {"agree": 2, "disagree": 0}, "on_each_pair's_order": {"agree": 0, "disagree": 1}}, "all methods": {"on_each_member's_sign": {"agree": 0, "disagree": 1, "too_close_to_tell": 1}, "on_each_pair's_order": {"agree": 0, "disagree": 1}}, "HSE06-D3(BJ) against r²SCAN+rVV10": {"on_each_member's_sign": {"agree": 2, "disagree": 0}, "on_each_pair's_order": {"agree": 0, "disagree": 0, "too_close_to_tell": 1}, "mean_difference": -0.01, "mean_absolute_difference_as_percent_of_the_mean_size": 3.3, "mean_absolute_difference_in_changes_between_members_as_percent_of_their_mean_size": null}, "rev-vdW-DF2 against r²SCAN+rVV10": {"on_each_member's_sign": {"agree": 2, "disagree": 0}, "on_each_pair's_order": {"agree": 0, "disagree": 0, "too_close_to_tell": 1}, "mean_difference": 0.1, "mean_absolute_difference_as_percent_of_the_mean_size": 16.3, "mean_absolute_difference_in_changes_between_members_as_percent_of_their_mean_size": null}, "ωB97M-V against r²SCAN+rVV10": {"on_each_member's_sign": {"agree": 2, "disagree": 0}, "on_each_pair's_order": {"agree": 0, "disagree": 0, "too_close_to_tell": 1}, "mean_difference": 0.045, "mean_absolute_difference_as_percent_of_the_mean_size": 7.3, "mean_absolute_difference_in_changes_between_members_as_percent_of_their_mean_size": null}, "RPBE against r²SCAN+rVV10": {"on_each_member's_sign": {"agree": 0, "disagree": 1, "too_close_to_tell": 1}, "on_each_pair's_order": {"agree": 0, "disagree": 0, "too_close_to_tell": 1}, "mean_difference": 0.64, "mean_absolute_difference_as_percent_of_the_mean_size": 104.1, "mean_absolute_difference_in_changes_between_members_as_percent_of_their_mean_size": null}}}, {"quantity": "the reaction energy, in eV", "methods_and_checks": ["Plane-wave PAW DFT on slabs in the DFT code, with no zero-point terms. A learned potential proposed the structures, r²SCAN+rVV10 converged them, and any other method is a single point on those. This sort of step hasn't been checked against measurements. Where 17 saddles from the same search were set against experiments, mostly for small molecules on silicon and metals, r²SCAN+rVV10's energy from the gas was off by 0.38 eV on average (70% of their mean size), and too low in 16. RPBE has no dispersion term, so can put a state that dispersion binds, as it does a large adsorbed molecule, far too high. The methods' agreement is therefore also counted without it."], "members": [{"member": "HBr", "note": "Its own record lists a doubt. Its path ends as Br (on 1 Hf) + H (on 1 O), with the surface's H120–O123 formed, and O117–H120 parted.", "r²SCAN+rVV10": -1.74, "HSE06-D3(BJ)": -1.82, "rev-vdW-DF2": -1.5, "RPBE": -0.94, "ωB97M-V": -1.72}, {"member": "HCl", "note": "Its own record lists a doubt. Its path ends as Cl (on 1 Hf) + H (on 1 O), with the surface's H120–O123 formed, and O117–H120 parted.", "r²SCAN+rVV10": -1.68, "HSE06-D3(BJ)": -1.7, "rev-vdW-DF2": -1.46, "RPBE": -0.93, "ωB97M-V": -1.65}, {"member": "HF", "note": "Its own record lists a doubt. Its path ends as F (on 1 Hf) + H (on 1 O), with the surface's H120–O123 formed, and O117–H120 parted.", "r²SCAN+rVV10": -1.79, "HSE06-D3(BJ)": -1.64, "rev-vdW-DF2": -1.57, "RPBE": -1.17, "ωB97M-V": -1.69}], "agreement": {"margin": 0.03, "all methods but RPBE": {"on_each_member's_sign": {"agree": 3, "disagree": 0}, "on_each_pair's_order": {"agree": 1, "disagree": 2}}, "all methods": {"on_each_member's_sign": {"agree": 3, "disagree": 0}, "on_each_pair's_order": {"agree": 0, "disagree": 2, "too_close_to_tell": 1}}, "HSE06-D3(BJ) against r²SCAN+rVV10": {"on_each_member's_sign": {"agree": 3, "disagree": 0}, "on_each_pair's_order": {"agree": 1, "disagree": 2}, "mean_difference": 0.0167, "mean_absolute_difference_as_percent_of_the_mean_size": 4.8, "mean_absolute_difference_in_changes_between_members_as_percent_of_their_mean_size": 209.1}, "rev-vdW-DF2 against r²SCAN+rVV10": {"on_each_member's_sign": {"agree": 3, "disagree": 0}, "on_each_pair's_order": {"agree": 3, "disagree": 0}, "mean_difference": 0.227, "mean_absolute_difference_as_percent_of_the_mean_size": 13.1, "mean_absolute_difference_in_changes_between_members_as_percent_of_their_mean_size": 18.2}, "ωB97M-V against r²SCAN+rVV10": {"on_each_member's_sign": {"agree": 3, "disagree": 0}, "on_each_pair's_order": {"agree": 2, "disagree": 0, "too_close_to_tell": 1}, "mean_difference": 0.05, "mean_absolute_difference_as_percent_of_the_mean_size": 2.9, "mean_absolute_difference_in_changes_between_members_as_percent_of_their_mean_size": 72.7}, "RPBE against r²SCAN+rVV10": {"on_each_member's_sign": {"agree": 3, "disagree": 0}, "on_each_pair's_order": {"agree": 2, "disagree": 0, "too_close_to_tell": 1}, "mean_difference": 0.723, "mean_absolute_difference_as_percent_of_the_mean_size": 41.7, "mean_absolute_difference_in_changes_between_members_as_percent_of_their_mean_size": 163.6}}}]}